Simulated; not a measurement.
{"formula": "As2Se5", "space_group": "Fdd2", "property": "large polarons", "method": {"name": "r²SCAN+rVV10, by Fröhlich's model and Feynman's solution of it, from the band masses, the Born charges and the vibrations at Γ, with the response to a field in r²SCAN", "program": "dft", "known_error": "In our tests on six simple semiconductors and halides, the electrons' coupling lay within 20% of the value that follows from measurements in five (listed by Devreese, arXiv:cond-mat/0004497) and was half of it in CuCl (whose measured phonon we took from memory), and holes, edges of d or f bands and compounds of Pb, Bi or Po weren't tested."}, "notes": ["Spin–orbit coupling is left out. Where an edge is made of the levels of As or Se, other than s levels, it can change that carrier's mass severalfold, and the other values change with the mass.", "Masses are in electron masses, at the polar phonons' energy from each band edge, and α is the Fröhlich coupling. The model leaves out short-range forces, which can trap a carrier whatever its α.", "Here k is in the reciprocal vectors of the cell that is given.", "The remaining notes are on the crystal's structure and ground state.", "The gap in r²SCAN+rVV10 is typically 20 to 30% too narrow, by our tests."], "caution": "Some of these results are doubtful; see the notes after them.", "values": {"electron_frohlich_coupling": null, "electron_polaron_binding_meV": null, "electron_polaron_mass_m_e": null, "hole_frohlich_coupling": null, "hole_polaron_binding_meV": null, "hole_polaron_mass_m_e": null, "mean_longitudinal_polar_phonon_meV": null}, "structure": {"cell": {"a": 11.791, "b": 21.686, "c": 6.703}, "sites": [["As", "16b", 0.1293, 0.1135, 0], ["Se", "8a", 0, 0, 0.2806], ["Se", "16b", 0.0682, 0.1075, 0.6579], ["Se", "16b", 0.0903, 0.2555, 0.3228]], "relaxed_in": "r²SCAN+rVV10", "starting_structure": "a calculated one from the Open Quantum Materials Database"}, "ground_state": {"method": "r²SCAN+rVV10", "program": "dft", "energy_above_hull_meV_per_atom": 56, "magnetic_order": "none"}, "notes_on_the_results": {"notes": ["A polar vibration is so soft that the coupling depends on small errors in the forces. The lowest polar one lies at 27 cm⁻¹, and its kinetic energy is 77% Se and 23% As. Adding (2.5 meV)² to the square of each vibration's energy changes the coupling by more than our limit of 8%.", "ε∞ is 6.38 and ε₀ is 7.26, and 1/ε∞ − 1/ε₀, as a mean over directions, is 0.0189. The longitudinal polar modes that screen most lie between 5 and 34 meV. One mean stands for them only roughly. Of all this, only ε∞ counts as a value.", "Electrons, at a point near k = (1, 0.25, 0.36): the conductivity mass is 0.81, and α uses ⟨√m⟩² = 1.1. Summed over the polar modes, α is 0.54, and with a mean phonon of 20 meV the length √(ħ/2mω) is 13.3 Å. The polaron is bound by 11.1 meV, and its mass is 0.91. With the band's anisotropy, the coupling is taken to add to the polaron's mass as α = 0.66 would in a round band. By direction and band, the masses run from about 0.48 to 3.8 or more, so one mass stands for them only roughly. Another valley at a point near k = (0.75, 0, 0), 0.12 eV further from the gap, is left out. None of these numbers for the electrons counts as a value, since they rest on that soft vibration.", "Holes, at a point near k = (0.01, 0.03, 0.53): the conductivity mass is 2.3, and α uses ⟨√m⟩² = 2.7. Summed over the polar modes, α is 0.88, and with a mean phonon of 20 meV the length √(ħ/2mω) is 8.5 Å. The polaron is bound by 17.5 meV, and its mass is 2.7. By direction and band, the masses run from about 1.8 to 9.2 or more, so one mass stands for them only roughly. None of these numbers for the holes counts as a value, since they rest on that soft vibration, and since in r²SCAN+rVV10 another valley at a point near k = (0.81, 0, 0), or a flat stretch of the band, lies within 0.05 eV of their edge, and the model leaves that out.", "The stiffness against its softest strain is too small, or too uncertain, to tell whether the structure is mechanically stable.", "The remaining notes are on the crystal's structure and ground state.", "Another structure of this formula, one built by analogy with a form of P₂Se₅, in space group P2_1/c, made of separate As₂Se₅ molecules, lies 9 meV per atom below the crystal."]}, "run_times": {"this_property": ["r²SCAN+rVV10 finite-difference Γ-point phonons with their ground state (14 atoms, 48 k-points): 2.8 min on 16 vCPUs (AMD EPYC).", "r²SCAN DFPT permittivity and Born charges with their ground state (14 atoms, 48 k-points, further k-points of its own for the field's response): 3.4 min on 4 vCPUs (Intel Xeon).", "r²SCAN+rVV10 single point with band energies, 2 runs (14 atoms, 24 k-points): 63 s (bands at 204 k-points) and 1.9 min (bands at 393 k-points) on 16 vCPUs (AMD EPYC).", "r²SCAN+rVV10 single point with band energies, 7 runs (14 atoms, 24 k-points): from 17 s (bands at 1 k-point) to 36 s (bands at 17 k-points) on 4 vCPUs (AMD EPYC), summing to 3.1 min.", "Together these used 1.9 vCPU-hours."]}}